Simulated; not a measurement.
{"step": "Al(N(CH3)2)* + H* → Al* + HN(CH3)2*", "face": "IrAl(110)", "about": "Part of a network of reactions for the thermal atomic layer deposition of IrAl on itself. The slab was cut from the crystal at rev-vdW-DF2's lattice (a = 3.006 Å), and is 6.5 Å thick, with its lowest 50% of atoms held and Al and Ir outermost. In rev-vdW-DF2 it had the lowest surface energy, by only 1 to 3%, of 8 endings of 5 low-index faces that aren't polar, each in its smallest cell, at chemical potentials midway between those of the film's equilibria with its two neighbouring solids. In rev-vdW-DF2's tests of this slab with Cl, CO and an adatom, a finer k-mesh than the energies' moved an energy of adsorption by up to 0.04 eV (2.2%), a wider cell (where the site was the same) by 0.02 eV (1.0%), and more held layers by 0.08 eV (4.1%), where the percentages are of those energies' mean size.", "method": "Plane-wave PAW DFT in our DFT code. rev-vdW-DF2 made the structures and vibrations, from starts that learned potentials proposed, and r²SCAN+rVV10, optB88-vdW and RPBE are single points on those structures. optB88-vdW is close kin to rev-vdW-DF2, so their agreement shows little, and RPBE has no dispersion, so it binds large fragments too weakly. A star marks what is adsorbed. Each fragment is alone in its cell on a clean face, where a film that grows is crowded and rough. Energies are electronic, with no zero-point energy unless they say so. The slab is Al32Ir32, with its lowest 32 atoms held, in a cell of 1.02 nm² by 25 Å, with a dipole correction. Its k-mesh is 2×2 shifted for structures and 3×3 for energies, which are extrapolated from a Gaussian smearing of 0.2 eV. Each energy had a search for lower electronic states. rev-vdW-DF2's also tested for a magnet, and the other methods have spin only where it found one. Wavenumbers are with the slab held still, so by the reduced mass the stretch of a bond to one of its atoms is too low, by up to about half where that atom is much the lighter. Reactants and products are each at their lowest found, and apart, from runs that aren't among those timed here. Atoms count as bonded within 1.22 times the sum of their covalent radii plus 0.1 Å, and hollows of different stacking aren't told apart.", "search": "The learned potential PET-MAD began 18 scans and 40 guesses with the bonds half made, and refined the lowest. Another learned potential climbed from 32 copies of the lowest tops. DFT tried 2 of the lowest paths, and a lower one may exist. Moves between sites and conformers are taken to be faster than the step. One calculator jumped between all these structures, which is the likely cause of any warning on its trajectory's energy.", "known_errors": ["Against 15 barriers of small molecules on Ru, Rh, Ir and NiAl, derived from measurements (three are those of functionals that match molecular beams, one of them RPBE), the mean absolute error was 0.41 eV (46% of the mean size) in rev-vdW-DF2, 0.50 (55%) in r²SCAN+rVV10, 0.35 (39%) in optB88-vdW and 0.16 (18%) in RPBE. On average rev-vdW-DF2 put the 7 from the gas 0.56 eV (77%) too low, the 5 splittings on the surface 0.29 eV (31%) too low and the 3 recombinations 0.28 eV (22%) too high. In rev-vdW-DF2, 29 differences between them of over 0.2 eV (0.87 on average) were 58% off, and 86% had the right sign. So rev-vdW-DF2 missed our pass mark (0.2 eV and 25%, with differences under 50% off and 85% right in sign). RPBE met it. Trends between faces are barely tested. No measured case had a halogen, a precursor or a large ligand, or was on Mo or a silicide.", "In all 26 whole reactions that were checked against tabulated enthalpies (of metal halides, carbonyls and RuO₄), all four methods put the way from the gaseous precursor to the film too far uphill, by a mean 1.6 to 1.9 eV a molecule (47% to 57% of the mean size). Their spread doesn't show this error, and how it's shared among the steps is unknown.", "A random 162 steps were searched again on PET-MAD alone, about three times as hard and from another seed. In rev-vdW-DF2 its top was over 0.1 eV lower (about 14% of a typical barrier) in 24, and that much higher in 11. Only 10 of the lower ones were converged saddles that lead to the products, and those were at most 0.5 eV lower.", "As a test of the program alone, VASP made r²SCAN+rVV10 single points on the same structures for 1099 steps of smaller fragments without spin. Its barriers differed from our DFT code's by a mean 0.004 eV (0.6% of their mean size), and by at most 0.03."], "outcome": "The top is a saddle that was converged on DFT's forces, with a negative curvature along its mode. DFT relaxations from its two sides gave the structures before and after it. Those could stop at 0.05 eV/Å, so either may be a shelf and no true minimum. It's the highest point of a path of several stages, not all of which DFT followed.", "top_above_the_reactants_eV": {"rev-vdW-DF2": 1.24, "r²SCAN+rVV10": 1.45, "optB88-vdW": 1.25, "RPBE": 1.55, "range": "0.31 eV, 23% of their mean size (0.21 eV without RPBE)"}, "reaction_energy_eV": {"rev-vdW-DF2": 0.81, "r²SCAN+rVV10": 0.97, "optB88-vdW": 0.78, "RPBE": 1.15, "range": "0.37 eV, 40% of their mean size (0.19 eV without RPBE)", "signs": "agree"}, "rates": {"about": "By transition-state theory, at kT/h over the highest in free energy of the top and the two sides, with no tunnelling, diffusion or count of equivalent paths. Where two fragments meet, a constant is per site, and is to be multiplied by both coverages. The adsorbate's atoms vibrate harmonically on a rigid slab, with imaginary modes and those under 50 cm⁻¹ raised to that, which understates the entropy of what is loosely bound.", "°C": [200, 300, 400], "forward": {"rev-vdW-DF2_zero_point_change_to_the_top_eV": 0.14, "rev-vdW-DF2_prefactor_over_the_top_at_300_°C_per_s": "5.2e+11", "log10_rate_constant_per_s": {"rev-vdW-DF2": [-3.0, -0.5, 1.3], "r²SCAN+rVV10": [-5.2, -2.3, -0.3], "optB88-vdW": [-3.1, -0.5, 1.2], "RPBE": [-6.3, -3.2, -1.0], "range": [3.3, 2.7, 2.3], "range_without_RPBE": [2.2, 1.8, 1.6]}}, "backward": {"rev-vdW-DF2_zero_point_change_to_the_top_eV": -0.04, "rev-vdW-DF2_prefactor_over_the_top_at_300_°C_per_s": "4.9e+12", "log10_rate_constant_per_s": {"rev-vdW-DF2": [8.4, 9.2, 9.7], "r²SCAN+rVV10": [7.9, 8.8, 9.4], "optB88-vdW": [8.1, 8.9, 9.5], "RPBE": [8.8, 9.5, 10.0], "range": [0.9, 0.7, 0.6], "range_without_RPBE": [0.5, 0.4, 0.3]}}}, "in_rev-vdW-DF2": {"apart": {"Al(N(CH3)2)*": "Al to 2 Al and 2 Ir", "H*": "H to 1 Ir", "Al*": "Al to 2 Al and 2 Ir", "HN(CH3)2*": "N to 1 Al"}, "along_the_path": {"before": {"eV_against_the_top_on_the_structures_mesh": -0.74, "parting_Al1–N6_Å": 2.04, "forming_N6–H11_Å": 1.04, "bonded": "Al to 2 Al and 2 Ir"}, "top": {"eV_against_the_top_on_the_structures_mesh": 0.0, "parting_Al1–N6_Å": 2.95, "forming_N6–H11_Å": 1.03, "bonded": "Al to 2 Al and 2 Ir; N to 1 Al"}, "after": {"eV_against_the_top_on_the_structures_mesh": -0.02, "parting_Al1–N6_Å": 3.14, "forming_N6–H11_Å": 1.03, "bonded": "Al to 2 Al and 2 Ir; N to 1 Al"}}, "at_the_top": {"bonds_to_the_slab_Å": {"Al1–Ir(s)": [2.41, 2.42], "Al1–Al(s)": [2.81, 2.82], "N6–Al(s)": [2.5]}, "own_bonds_Å": {"C2–N6": 1.47, "N6–C7": 1.47}, "bader_charge_e": 1.11, "bader_charges_e": {"Al1": 1.19, "C2": 0.31, "N6": -1.1, "C7": 0.3}, "work_function_eV": {"clean": 5.22, "with_it": 4.06}, "d_band_centre_of_the_bonded_atoms_when_clean_eV": -1.69, "largest_move_of_a_slab_atom_Å": 0.17, "wavenumbers_cm-1": "23 47 70 87 157 179 209 229 232 297 320 400 847 962 989 1048 1111 1163 1217 1379 1397 1403 1412 1435 1445 1450 2896 2900 2949 2966 2991 3003 3199", "structure_Å": "Al1 0.00 0.00 1.71; C2 1.29 -2.45 3.42; H3 0.78 -3.24 2.84; H4 0.52 -1.76 3.80; H5 1.79 -2.91 4.28; N6 2.23 -1.74 2.56; C7 3.03 -0.75 3.30; H8 3.82 -0.36 2.64; H9 2.39 0.09 3.61; H10 3.49 -1.19 4.20; H11 2.87 -2.43 2.14; Al(s) -1.75 1.23 -0.13; Al(s) 1.89 -1.35 0.11; Ir(s) -0.81 -1.30 -0.16; Ir(s) 0.96 1.19 -0.16"}}, "doubts": ["Some of these results are doubtful; see the notes after them."], "notes_on_the_results": {"doubts": ["On a rigid slab the saddle has no imaginary mode, so its lowest one is left out of the rates."]}, "run_times": ["a search for a fragment's poses with the learned potential PET-MAD (74 atoms): 549 s on 16 vCPUs (AMD EPYC).", "a search for a step's saddles with the learned potential PET-MAD (75 atoms): 1,360 s on 16 vCPUs (Intel Xeon).", "rev-vdW-DF2 search for a saddle and its ends in our DFT code, with the learned potential PET-MAD choosing the steps (75 atoms): 389 s on 16 vCPUs (AMD EPYC).", "rev-vdW-DF2 relaxation of a slab in our DFT code (64 atoms): 18 s on 16 vCPUs (AMD EPYC).", "rev-vdW-DF2 single point on a slab in our DFT code, with a search for lower electronic states, 3 runs (64 to 75 atoms): 13 to 186 s each on 16 vCPUs (AMD EPYC).", "r²SCAN+rVV10 single point on a slab in our DFT code, with a search for lower electronic states, 2 runs (64 to 75 atoms): 79 to 221 s each on 16 vCPUs (AMD EPYC, Intel Xeon).", "optB88-vdW single point on a slab in our DFT code, with a search for lower electronic states, 2 runs (64 to 75 atoms): 30 to 32 s each on 16 vCPUs (AMD EPYC).", "RPBE single point on a slab in our DFT code, with a search for lower electronic states, 2 runs (64 to 75 atoms): 19 to 25 s each on 16 vCPUs (AMD EPYC).", "searches for saddles and their ends with a learned potential, and not DFT (75 atoms): 22 s on one shared H100.", "rev-vdW-DF2 force constants of an adsorbate by finite differences in our DFT code, 2 runs (75 atoms): 599 to 1,217 s each on 16 vCPUs (Intel Xeon)."]}